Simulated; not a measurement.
{"material": "amorphous As₁₄Se₈₆", "family": "infrared chalcogenide glasses", "design": {"base": "Se", "second": "As", "second_percent": 14, "third": null, "third_percent": 0, "fourth": null, "fourth_percent": 0}, "nominal_atomic_percent": {"As": 14.0, "Se": 86.0}, "method": "One cell of this glass, which learned potentials quenched from the melt and DFT then relaxed. One cell's values scatter about the glass's. The melts were cooled under a load, which was chosen to bring six trial glasses near their measured densities. So fast a quench leaves more disorder than a real glass has, and the composition may really crystallise or unmix. VASP then calculated the cells in r²SCAN+rVV10 at one k-point, without spin. A cell counts as relaxed if no force is over 0.15 eV/Å. A learned potential proposes how the ions follow a strain or a field, and directions in which it slides are pinned. That can leave one cell's modulus a fifth too high. The moduli are Voigt's averages, an upper bound. Neighbours are counted within 0.4 Å of the sum of their covalent radii but not across four-membered rings, and their means are over the atoms. The mean bond length averages each kind of bond's median. The formation energy is from the elements' crystals and molecules, whose runs had their own cutoff and k-meshes, with no correction. The electrons' responses are plain r²SCAN's. The spectrum is of independent electrons on a finer mesh, with the empty bands raised by HSE06's shift. Tauc's line is fitted where α is 100,000 to 400,000 per cm. The index is at 1550 nm, from that spectrum alone. The index leaves out the defects' absorption, below the Tauc gap or under 0.25 eV in r²SCAN. A nearly gapless cell's index can be a fifth from the others'.", "check_against_measurements": {"summary": "Against measurements on chalcogenide films and glasses, this method's mean error, and its root-mean-square error in a change, were: density 3% low and 4% (32 cases, and 1 with no value); Young's modulus 14% low and 20% (32 cases); index 7% high and 11% (18 cases); dielectric constant κ 4% high and 24% (8 cases, and 2 with no value); Tauc gap 22% low and 29% (27 cases). Over amorphous materials of all sorts, they were 1% high and 2% for 50 bond lengths, and 1% high and 13% for 53 coordination numbers. Between like materials the Tauc gap did no better than predicting no change. There were too few cases to judge dielectric constant κ. No formation energy or thermal conductivity was compared.", "properties": {"density": {"bar": "met", "least_change_taken_as_resolved": "10%"}, "Young's modulus": {"bar": "missed, with an error in a change of 20%, against a bar of 13% and 44% for predicting no change", "least_change_taken_as_resolved": "22%"}, "refractive index": {"bar": "missed, with an error in a change of 11%, against a bar of 3.5% and 22% for predicting no change", "least_change_taken_as_resolved": "13%"}, "mean bond length": {"bar": "missed, with an error in a change of 2.7% among films, against a bar of 2% and 22% for predicting no change", "least_change_taken_as_resolved": "4%"}, "mean coordination number": {"bar": "missed, with an error in a change of 13% (15% among films), against a bar of 10% and 69% for predicting no change", "least_change_taken_as_resolved": "17%"}}, "failed": {"Tauc gap, between like materials": "an error in a change of 29%, against a bar of 9% and 24% for predicting no change"}}, "atoms_in_the_cell": {"As": 14, "Se": 86}, "density_g_per_cm3": 4.191, "mean_coordination": 2.14, "mean_bond_length_angstrom": 2.386, "formation_energy_ev_per_atom": 0.055, "static_dielectric_constant": 9.163, "refractive_index": 2.692, "tauc_gap_ev": 1.459, "electronic_dielectric_constant": 7.061, "hse06_gap_between_levels_at_gamma_ev": 1.462, "failures": ["It gave no elastic constants. They came out unstable, which this method's noise can cause."], "structure_from_the_learned_potential": {"cubic_cell_side_angstrom": 14.489, "positions_angstrom": {"As": [[10.956, 11.242, 10.259], [2.389, 2.266, 12.816], [3.88, 4.605, 6.269], [9.98, 13.771, 8.494], [11.856, 0.353, 3.709], [8.169, 1.196, 3.117], [6.339, 2.207, 13.543], [2.22, 0.052, 4.278], [1.546, 3.907, 8.514], [5.238, 6.525, 8.708], [12.51, 2.728, 9.873], [6.24, 10.56, 12.721], [11.869, 4.314, 3.016], [8.597, 6.776, 10.726]], "Se": [[13.848, 5.537, 2.467], [13.045, 7.78, 2.331], [13.567, 1.175, 5.208], [6.23, 6.367, 13.883], [7.801, 13.278, 3.115], [9.174, 11.174, 6.334], [11.799, 4.781, 5.422], [2.435, 10.887, 7.749], [9.759, 3.389, 11.896], [6.179, 1.987, 6.907], [5.473, 11.721, 6.085], [2.829, 5.684, 4.412], [1.133, 12.789, 11.821], [6.8, 8.893, 3.861], [9.622, 10.299, 2.01], [3.077, 7.065, 9.698], [12.068, 13.632, 0.068], [12.13, 4.904, 8.854], [14.411, 2.121, 8.568], [10.57, 5.397, 0.036], [12.496, 10.194, 11.79], [3.897, 4.217, 12.914], [6.867, 3.224, 8.794], [1.212, 9.275, 4.641], [1.115, 12.829, 2.868], [7.769, 4.674, 11.704], [14.202, 11.015, 5.114], [13.064, 9.995, 6.975], [0.745, 5.621, 6.907], [2.991, 4.766, 0.531], [7.453, 12.171, 11.319], [8.096, 0.542, 13.999], [8.726, 12.273, 1.173], [8.177, 9.947, 8.083], [4.878, 5.751, 3.114], [11.83, 6.265, 10.699], [9.199, 1.347, 10.989], [9.416, 1.639, 1.095], [9.493, 4.635, 5.788], [5.591, 11.935, 0.189], [3.706, 1.316, 11.035], [10.082, 5.772, 2.31], [2.992, 7.993, 13.345], [14.082, 9.14, 10.361], [4.896, 10.153, 4.481], [13.335, 3.279, 12.083], [12.462, 7.922, 6.165], [11.658, 12.908, 5.161], [1.9, 1.884, 2.784], [12.677, 11.392, 0.368], [10.25, 8.178, 5.299], [4.702, 10.988, 8.239], [3.282, 11.698, 14.248], [2.676, 2.61, 6.853], [0.603, 8.875, 2.399], [14.107, 0.288, 0.02], [4.338, 0.347, 1.458], [11.847, 10.925, 2.517], [13.981, 7.026, 11.333], [1.072, 3.991, 11.804], [9.089, 6.786, 6.748], [2.719, 11.34, 2.086], [4.923, 4.309, 9.596], [5.013, 0.326, 12.739], [5.76, 3.517, 5.157], [6.4, 7.758, 10.516], [6.922, 4.967, 1.076], [4.529, 14.223, 3.709], [10.018, 1.646, 4.593], [0.015, 0.387, 12.213], [10.976, 7.511, 13.588], [4.834, 8.14, 0.262], [9.58, 1.645, 8.61], [1.659, 7.605, 7.94], [4.252, 10.774, 11.549], [9.631, 11.952, 12.169], [8.911, 8.178, 12.708], [0.006, 12.492, 9.805], [1.53, 13.035, 8.123], [12.126, 13.679, 7.329], [6.424, 6.722, 4.626], [5.497, 2.578, 1.289], [1.512, 6.489, 14.442], [8.399, 13.348, 6.785], [10.035, 9.207, 9.304], [0.175, 2.921, 4.147]]}}, "structure_relaxed_by_dft": {"cubic_cell_side_angstrom": 14.592, "positions_angstrom": {"As": [[11.025, 11.27, 10.481], [2.589, 2.436, 12.772], [3.841, 4.584, 6.31], [10.074, 13.825, 8.596], [11.9, 0.376, 3.917], [8.159, 1.114, 3.262], [6.562, 2.204, 13.596], [1.895, 14.538, 4.2], [1.651, 3.735, 8.5], [5.138, 6.601, 8.859], [12.691, 2.604, 9.965], [6.335, 10.75, 12.901], [11.74, 4.59, 2.952], [8.467, 6.811, 10.729]], "Se": [[13.904, 5.555, 2.485], [13.294, 7.852, 2.242], [13.35, 1.269, 5.613], [6.512, 6.559, 14.404], [7.75, 13.302, 3.207], [9.201, 11.173, 6.424], [11.806, 4.883, 5.37], [2.337, 10.818, 7.606], [9.858, 3.447, 11.878], [6.334, 2.171, 6.983], [5.504, 11.694, 6.123], [2.822, 5.745, 4.469], [1.081, 12.865, 11.883], [6.927, 8.902, 3.817], [9.963, 10.384, 2.128], [2.962, 7.069, 9.869], [12.264, 13.916, 14.581], [12.212, 4.672, 8.739], [0.035, 1.926, 8.741], [10.391, 5.538, 0.091], [12.623, 10.12, 11.881], [4.104, 4.367, 12.91], [7.017, 3.524, 8.773], [1.343, 9.354, 4.595], [0.996, 12.883, 2.583], [7.854, 4.751, 11.881], [14.303, 10.979, 5.102], [13.234, 9.936, 6.958], [0.793, 5.529, 7.004], [3.053, 4.867, 0.386], [7.645, 12.405, 11.647], [8.197, 0.463, 14.208], [8.848, 12.29, 1.363], [8.256, 9.974, 8.214], [4.831, 5.788, 3.21], [11.775, 6.106, 10.499], [9.216, 1.409, 11.005], [9.435, 1.559, 1.27], [9.513, 4.674, 5.85], [5.925, 11.965, 0.464], [3.879, 1.288, 11.044], [10.217, 6.362, 2.32], [3.287, 8.233, 13.624], [14.111, 9.019, 10.369], [5.077, 10.27, 4.33], [13.568, 3.418, 12.083], [12.503, 7.89, 6.14], [11.665, 12.913, 5.201], [1.167, 1.771, 2.819], [12.833, 11.633, 0.189], [10.256, 8.192, 5.346], [4.612, 10.761, 8.106], [3.697, 12.617, 14.571], [2.66, 2.496, 6.709], [0.788, 8.837, 2.357], [14.311, 0.438, 14.454], [4.058, 0.307, 1.247], [12.206, 11.095, 2.392], [13.868, 6.873, 11.273], [1.188, 4.103, 11.751], [9.139, 6.818, 6.856], [2.789, 11.556, 2.032], [4.999, 4.335, 9.681], [5.184, 0.346, 12.744], [5.804, 3.643, 5.185], [6.223, 7.712, 10.76], [7.05, 4.816, 1.264], [4.204, 14.417, 3.503], [9.992, 1.585, 4.755], [0.159, 0.478, 12.147], [10.944, 7.438, 13.436], [4.968, 8.231, 0.628], [9.651, 1.584, 8.635], [1.562, 7.546, 8.082], [4.278, 11.301, 11.985], [9.782, 11.929, 12.488], [8.902, 8.271, 12.666], [14.584, 12.418, 9.878], [1.484, 12.945, 8.149], [12.215, 13.549, 7.379], [6.447, 6.769, 4.668], [5.724, 2.784, 1.2], [1.671, 6.633, 14.397], [8.493, 13.37, 6.904], [10.134, 9.271, 9.425], [14.364, 2.969, 4.335]]}}, "run_times": ["melt and quench on a learned NEP in LAMMPS, and an anneal on PET-MAD-S 1.6, 6 runs (100 atoms): 725 to 1,108 s each on 4 vCPUs (AMD EPYC, Intel Xeon).", "r²SCAN+rVV10 relaxation in VASP, 6 runs (100 atoms): 564 to 3,057 s each on 16 vCPUs (AMD EPYC, Intel Xeon).", "r²SCAN response to a field in VASP, 3 runs (100 atoms): 1,364 to 3,310 s each on 16 vCPUs (AMD EPYC, Intel Xeon).", "r²SCAN+rVV10 force constants in VASP, 3 runs (100 atoms): 422 to 781 s each on 16 vCPUs (AMD EPYC, Intel Xeon).", "r²SCAN+rVV10 elastic constants in VASP, 5 runs (100 atoms): 684 to 1,525 s each on 16 vCPUs (AMD EPYC, Intel Xeon).", "HSE06 levels in VASP, 4 runs (100 atoms): 198 to 472 s each on 16 vCPUs (AMD EPYC, Intel Xeon).", "r²SCAN optical spectrum in VASP, 4 runs (100 atoms): 577 to 844 s each on 16 vCPUs (AMD EPYC, Intel Xeon).", "r²SCAN response to a field in VASP, with no result: 3,125 s on 16 vCPUs (Intel Xeon).", "r²SCAN+rVV10 elastic constants in VASP, with no result: 1,231 s on 16 vCPUs (AMD EPYC)."]}